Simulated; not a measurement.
{"formula": "TeS2", "space_group": "Pbcn", "property": "band gap", "method": {"name": "HSE06, without phonons or spin–orbit coupling, but for the values that name the coupling", "program": "dft", "known_error": "In our tests on 150 semiconductors to which it gave 1 to 4 eV, HSE06 missed the measured gap by 0.3 eV on average, and was up to about 1 eV too narrow in ionic ones."}, "notes": ["The change that spin–orbit coupling makes to the gap is from HSE06 made self-consistent with it.", "In our tests on 16 gaps under 4 eV, HSE06 with the coupling was 0.2 eV narrower than measured on average, and it can be 1 eV narrower in an ionic crystal."], "caution": "The crystal's structure or ground state is in some doubt; see the notes after the results.", "values": {"band_gap_eV": 1.98, "gap_type": "direct", "valence_top_at": "Γ", "conduction_bottom_at": "Γ", "least_direct_gap_eV": 1.98, "band_gap_with_spin_orbit_eV": 1.93, "least_direct_gap_with_spin_orbit_eV": 1.93}, "structure": {"cell": {"a": 6.554, "b": 7.991, "c": 6.546}, "sites": [["Te", "4c", 0, 0.1032, 0.25], ["S", "8d", 0.237, 0.0727, 0.5762]], "relaxed_in": "r²SCAN+rVV10", "starting_structure": "a calculated one from the Open Quantum Materials Database"}, "ground_state": {"method": "r²SCAN+rVV10", "program": "dft", "energy_above_hull_meV_per_atom": 83, "band_gap_eV": 1.54, "band_gap_with_spin_orbit_eV": 1.49, "magnetic_order": "none"}, "notes_on_the_results": {"notes": ["The remaining notes are on the crystal's structure and ground state.", "Another structure of this formula, one built by analogy with a form of TeSe₂, in space group C2, lies 30 meV per atom below the crystal."]}, "run_times": {"this_property": ["HSE06 single point with band energies (12 atoms, 36 k-points, bands at 9 k-points): 20 s on 16 vCPUs (AMD EPYC).", "HSE06 single point (12 atoms, 3×3×3 k-mesh): 9 s on 16 vCPUs (AMD EPYC).", "HSE06+SOC single point (12 atoms, 3×3×3 k-mesh): 60 s on 16 vCPUs (AMD EPYC).", "Together these used 24 vCPU-minutes."]}}